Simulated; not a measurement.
{"formula": "Sr4Hf3O10", "space_group": "I4/mmm", "property": "quasiparticle band gap", "method": {"name": "G₀W₀ from r²SCAN, without phonons or spin–orbit coupling, but for the values that name the coupling", "program": "dft", "known_error": "In our tests on 47 oxides of early transition metals, G₀W₀ from r²SCAN was nearly always too wide: by 0.3 eV on average against ten band gaps, and by 1.2 against 37 edges of absorption. With Ti, V or Cr that is probably partly because our basis is incomplete."}, "notes": ["For the gap with spin–orbit coupling, each band edge is moved as the coupling moves it in r²SCAN.", "Excitons absorb light below this gap: by some tens of meV in a covalent semiconductor, by up to several tenths of an eV in an oxide, and by 1 to 4 eV where molecular ions or separate groups, such as NO₂⁻ or VO₄³⁻, hold them.", "The DFT code gives the quasiparticle levels, and our own scripts extrapolate them in plane waves and k-points and interpolate them onto a denser mesh of k-points.", "Coordinates of k are in the reciprocal axes of the conventional cell."], "caution": "The crystal's structure or ground state is in some doubt; see the notes after the results.", "structure": {"cell": {"a": 4.112, "c": 29.121}, "sites": [["Sr", "4e", 0, 0, 0.2957], ["Sr", "4e", 0, 0, 0.4303], ["Hf", "2a", 0, 0, 0], ["Hf", "4e", 0, 0, 0.1424], ["O", "4c", 0, 0.5, 0], ["O", "4e", 0, 0, 0.0708], ["O", "4e", 0, 0, 0.2132], ["O", "8g", 0, 0.5, 0.1409]], "relaxed_in": "r²SCAN", "starting_structure": "a calculated one from the Materials Cloud three-dimensional crystals database, as copied in the data set Massive Atomic Diversity"}, "values": {"band_gap_eV": 5.99, "gap_type": "indirect", "valence_top_at": "zone-boundary point k = (0.5, 0.5, 0)", "conduction_bottom_at": "Γ", "least_direct_gap_eV": 6.29, "least_direct_gap_at": "Γ", "numerical_error_eV": 0.09, "quasiparticle_weight_at_valence_top": 0.77, "quasiparticle_weight_at_conduction_bottom": 0.84, "gap_between_the_same_states_in_r²SCAN_eV": 4.3, "gap_between_the_same_states_with_bare_exchange_eV": 14.2, "band_gap_with_spin_orbit_eV": 5.96, "least_direct_gap_with_spin_orbit_eV": 6.21}, "ground_state": {"method": "r²SCAN", "program": "dft", "energy_above_hull_meV_per_atom": 30, "band_gap_eV": 4.3, "band_gap_with_spin_orbit_eV": 4.27, "magnetic_order": "none"}, "notes_on_the_results": {"notes": ["On 25 k-points, with the screening and the empty bands cut off at 100 eV, G₀W₀'s gap is an unconverged 5.61 eV. Extrapolating the mesh, from 9 and 25 points, changes that by +0.01 eV. Extrapolating the basis, by runs with harder PAW files and cutoffs of up to 260 eV on a coarser mesh, and by a remainder that is fitted to higher cutoffs in small cells, changes it by +0.37 eV. An edge lies between the mesh's points, where the correction is interpolated. The numerical error is about ±0.09 eV, mostly from the basis.", "The remaining notes are on the crystal's structure and ground state.", "Another structure of this formula, one from the Materials Project in space group Cmce, lies 20 meV per atom below the crystal."]}, "run_times": {"this_property": ["G₀W₀@r²SCAN quasiparticle energies with their ground state, 2 runs (17 atoms, 648 bands, 100 eV screening cutoff): 24 s (9 k-points) and 52 s (16 k-points) on 4 vCPUs (AMD EPYC).", "G₀W₀@r²SCAN quasiparticle energies with their ground state, 3 runs (17 atoms): from 16 s (25 k-points, 648 bands, 100 eV screening cutoff) to 76 s (16 k-points, 1,274 bands, 165 eV screening cutoff) on 16 vCPUs (AMD EPYC), summing to 2.0 min.", "G₀W₀@r²SCAN quasiparticle energies with their ground state (17 atoms, 16 k-points, 2,433 bands, 260 eV screening cutoff): 3.8 min on 60 vCPUs (Intel Xeon).", "r²SCAN single point with band energies (17 atoms, 49 k-points, bands at 4 k-points): 8 s on 4 vCPUs (AMD EPYC).", "r²SCAN+SOC single point with band energies (17 atoms, 49 k-points, with a search for the band edges over many further k-points): 23 s on 16 vCPUs (AMD EPYC).", "Together these used 4.6 vCPU-hours."]}}